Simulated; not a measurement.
{"formula": "VSe2", "space_group": "P6_3/mmc", "property": "band gap", "method": {"name": "HSE06, without phonons or spin–orbit coupling", "program": "dft", "known_error": "In our tests HSE06 left no gap in two magnets that are measured to have one of about 1 eV or more."}, "notes": ["The calculation keeps the crystal's symmetry, so it could miss a gap that needs orbitals or charges to order, or atoms to pair.", "The remaining notes are on the crystal's structure and ground state.", "Without a U, r²SCAN+rVV10 can turn an insulating sulfide or selenide with moments into a metal, as r²SCAN did GaV₄S₈ in our tests, though most such metals had no gap in HSE06 either.", "r²SCAN+rVV10 can give a metal moments that are too large, or that the real one lacks, and can choose the wrong order."], "caution": "The crystal's structure or ground state is in some doubt; see the notes after the results.", "structure": {"cell": {"a": 3.37, "c": 25.029}, "sites": [["V", "2a", 0, 0, 0], ["V", "2b", 0, 0, 0.25], ["Se", "4f", "1/3", "2/3", 0.0618], ["Se", "4f", "1/3", "2/3", 0.6873]], "relaxed_in": "r²SCAN+rVV10", "starting_structure": "a calculated one from the Alexandria database"}, "values": {"band_gap_eV": 0.0}, "ground_state": {"method": "r²SCAN+rVV10", "program": "dft", "energy_above_hull_meV_per_atom": 10, "band_gap_eV": 0.0, "magnetic_order": "ferrimagnetic", "kind_of_order_is_decided_in_this_method": false}, "notes_on_the_results": {"notes": ["Neither spin has a gap at the Fermi level in HSE06.", "The remaining notes are on the crystal's structure and ground state.", "The magnetic order is undecided, since the lowest states are too close to rank with confidence."]}, "run_times": {"this_property": ["HSE06 single point with band energies (12 atoms, 128 k-points, bands at 2 k-points, spin-polarised): 13 min on 16 vCPUs (Intel Xeon).", "HSE06 single point with band energies (12 atoms, 128 k-points, bands at 2 k-points, spin-polarised): 3.0 min on 32 vCPUs (Intel Xeon).", "PBEsol+U single point, 8 runs (12 atoms, 25 k-points, spin-polarised): 23 s to 4.8 min each on 4 vCPUs (Intel Xeon), summing to 17 min.", "PBEsol+U search for the lowest filling of the orbitals (12 atoms, 25 k-points, spin-polarised, light settings): 9.3 min on 4 vCPUs (Intel Xeon).", "PBEsol+U single point (12 atoms, 25 k-points, spin-polarised): 22 s on 4 vCPUs (Intel Xeon).", "Together these used 6.8 vCPU-hours."]}}